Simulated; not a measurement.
{"material": "amorphous SiO₂/largely crystalline HfO₂ with an oxide layer of 50% Lu and 50% Y", "family": "dipole layers between amorphous silica and largely crystalline hafnia", "design": {"dopant": "Lu", "codopant": "Y", "share": 50}, "added_cations_1e14_per_cm2": {"Lu": 3.63, "Y": 3.63}, "method": "Learned potentials made this structure. NEP89 quenched the two films, and PET-MAD relaxed them, and then, with every mass set to 25 u, melted the middle of the stack at 5000 K, held it at 3200 K for 4.5 ps, cooled it to 1400 K in 9 ps and then to 100 K, and relaxed it. r²SCAN at 500 eV (PAW, Γ point, dipole correction) then relaxed it for up to 12 steps, towards 0.12 eV/Å. Atoms tagged 0 stayed where the potentials put them, and those tagged 2 moved as one body. The undoped stacks' and crystalline oxides' values were calculated beforehand in the DFT code, with the same PAW files. A threshold shift is the vacuum step of a blank, which is the same stack with a layer of HfO₂, less this stack's.", "check_against_measurements": "This method missed its check: for six elements, differences between mean shifts were 0.32 V off, where 0.25 was allowed and predicting no change gives 0.44. That supports a large change's direction, and not its size. The other quantities are unchecked. No measured shift was compared for Lu. Measured with Y alone, in other stacks: −0.14 V for 0.1 nm of its oxide, and −0.22 V for 0.7 nm (Zheng et al., IEEE Transactions on Electron Devices, 2022).", "limits": "There is no silicon channel, gate metal or fixed charge, and the layer was put at the interface by hand. The potentials have no explicit long-range electrostatics. PET-MAD's energies favour large dipoles more than r²SCAN's do, so it probably exaggerates differences between layers. The slab's free faces can set its gap. The melt's height is fixed by an assumed volume for each oxide, which the added thickness mostly repeats.", "note": "This is one small glass. Its step scatters from glass to glass by 0.6 to 1.2 V, depending on the layer, so only the mean of many is a prediction. A state's shares are as the DFT code divides it among the atoms, and another division would give other shares.", "zero_of_the_shifts": "The blank only adds HfO₂ to HfO₂, which should shift nothing, yet its vacuum step lies 0.26 ± 0.05 V from that of the stack with no layer, for an unknown cause. So the zero of these shifts is unsure by about that much, and those from the blank were mostly more negative than the measured ones.", "threshold_shift_of_all_cells_V": {"mean": -0.373, "standard_error": 0.077, "cells": 128, "mean_from_the_stack_with_no_layer": -0.108}, "r2SCAN": {"vacuum_step_hafnia_less_silica_eV": -1.249, "slab_gap_eV": 4.051, "highest_filled_state_shares": {"O": 0.94, "Si": 0.01, "Hf": 0.02, "Y": 0.01, "Lu": 0.02}, "lowest_empty_state_shares": {"O": 0.4, "Si": 0.0, "Hf": 0.6, "Y": 0.0, "Lu": 0.0}, "threshold_shift_V": 0.452, "largest_force_left_eV_per_angstrom": 0.065, "dopants": {"Lu": {"effective_coordination_number": 4.88, "oxygen_bond_angstrom": 2.191, "share_of_its_oxygens_on_Si": 0.41, "share_of_its_oxygens_on_Hf": 0.47}, "Y": {"effective_coordination_number": 5.05, "oxygen_bond_angstrom": 2.271, "share_of_its_oxygens_on_Si": 0.27, "share_of_its_oxygens_on_Hf": 0.77}}, "Si_O_Si_bridges": 42, "oxygens_on_one_Si": 12, "O_O_bonds": 0}, "structure_from_the_learned_potentials": {"cell_angstrom": [10.5, 10.5, 29.0], "elements": "O Si O O Si O O O Si O O O Si Si O O Si O O Si Si Si O O O O O O O Si Si O O Si O Si Si O Si O O O O O O O Si O O Si O Si O Si O Si O O O Si O O O Si O O Si Si O O O O O O Hf O O Hf O Hf O Hf O O Hf O O O O O O Hf O O Hf Hf O O Hf O Hf O O O O O O Hf Hf Hf O Hf O Hf Hf O Hf O O O O Hf O O O Hf Hf O O Hf O O O Hf O O Hf O O O Hf O O O Y O O Y O O O O O O O Y Lu O O O Y Lu Lu Lu", "tags": "11101001111001111000000001101101110011010000100011111010011010010000101122212222121121212211212111112211211111222112112211221221122212111222122111111111111111111111", "positions_angstrom": [[3.549, 4.89, 15.201], [9.133, 0.584, 11.054], [5.976, 6.126, 9.103], [5.727, 4.44, 7.26], [4.513, 8.396, 11.539], [9.86, 3.636, 5.861], [4.069, 10.345, 7.599], [7.789, 7.678, 10.557], [1.751, 1.889, 13.097], [6.896, 3.68, 9.545], [8.269, 7.412, 13.376], [3.89, 1.062, 5.257], [5.192, 7.603, 6.045], [3.907, 0.959, 11.521], [0.939, 4.742, 9.994], [3.227, 5.767, 9.08], [1.612, 6.036, 9.239], [2.062, 2.992, 5.609], [9.553, 6.292, 6.019], [6.739, 4.906, 8.418], [4.602, 10.347, 6.054], [10.162, 10.208, 6.487], [0.714, 2.523, 7.797], [4.682, 3.587, 5.173], [3.867, 2.398, 7.515], [0.645, 8.323, 12.632], [0.589, 1.109, 13.946], [0.279, 1.008, 5.689], [8.707, 2.114, 8.471], [8.45, 8.59, 9.377], [3.622, 2.554, 5.896], [1.425, 7.308, 10.237], [6.718, 7.199, 16.49], [7.27, 7.17, 12.075], [6.201, 0.14, 6.222], [4.479, 6.776, 8.888], [1.621, 7.344, 11.891], [10.412, 1.467, 10.399], [4.22, 1.172, 8.541], [3.487, 1.226, 9.935], [7.399, 4.626, 5.285], [4.439, 8.884, 5.347], [8.222, 4.952, 7.732], [5.248, 6.187, 5.25], [5.884, 1.388, 8.81], [1.017, 6.368, 7.726], [5.783, 4.693, 5.668], [9.318, 7.638, 8.354], [7.769, 1.527, 10.729], [0.65, 4.495, 11.619], [2.451, 0.757, 12.206], [3.908, 9.189, 16.893], [9.123, 0.368, 12.601], [8.778, 4.847, 6.185], [4.602, 10.006, 11.569], [7.301, 9.563, 6.724], [8.658, 9.953, 5.946], [1.425, 3.19, 12.215], [3.19, 7.737, 12.202], [10.303, 7.266, 7.11], [4.727, 2.131, 12.229], [10.142, 0.188, 8.041], [4.367, 7.405, 7.415], [7.282, 2.064, 9.242], [7.586, 9.566, 8.327], [0.325, 8.695, 6.456], [10.347, 1.604, 8.808], [0.586, 2.57, 6.181], [9.602, 4.219, 11.933], [6.732, 8.081, 6.322], [9.213, 9.696, 10.264], [4.484, 7.963, 9.97], [8.764, 9.533, 21.813], [5.265, 6.81, 22.012], [1.766, 8.284, 23.398], [0.246, 8.55, 18.985], [3.507, 1.888, 23.822], [0.012, 0.448, 22.292], [5.258, 4.281, 21.815], [0.012, 5.697, 22.299], [5.771, 2.77, 18.81], [5.267, 8.283, 23.402], [3.441, 5.619, 20.206], [5.429, 7.601, 19.447], [7.013, 0.446, 22.299], [2.684, 2.335, 14.369], [7.011, 1.886, 23.827], [5.472, 2.339, 16.247], [0.015, 9.579, 23.765], [1.763, 6.81, 22.01], [8.322, 10.376, 15.037], [9.821, 1.877, 17.833], [1.762, 1.56, 22.006], [1.214, 0.7, 17.902], [8.759, 3.033, 23.403], [1.64, 9.934, 19.402], [3.606, 0.096, 19.961], [6.472, 4.8, 15.459], [6.878, 3.401, 17.199], [8.328, 2.371, 16.45], [1.759, 3.032, 23.399], [7.018, 9.58, 23.775], [0.261, 2.532, 16.072], [8.279, 2.686, 18.94], [3.515, 7.14, 23.822], [7.053, 10.407, 20.144], [1.873, 5.412, 17.661], [4.931, 4.304, 19.766], [1.666, 0.942, 15.811], [6.875, 6.632, 18.483], [0.012, 1.885, 23.823], [3.513, 5.697, 22.297], [8.764, 6.81, 22.011], [1.71, 4.264, 15.997], [1.774, 4.567, 19.519], [8.762, 1.563, 22.01], [4.958, 6.022, 16.055], [0.21, 3.332, 18.984], [3.517, 9.582, 23.773], [0.016, 7.137, 23.826], [2.611, 2.702, 16.878], [8.979, 9.582, 19.665], [5.27, 9.53, 21.817], [5.263, 1.559, 22.013], [7.004, 5.307, 20.133], [8.766, 8.284, 23.4], [7.012, 5.695, 22.3], [0.044, 5.562, 20.189], [0.945, 9.514, 15.643], [3.512, 0.446, 22.296], [7.003, 4.328, 23.776], [1.769, 9.531, 21.812], [10.486, 0.391, 20.198], [5.259, 3.034, 23.401], [2.744, 8.805, 17.995], [8.874, 0.067, 17.943], [5.349, 9.485, 19.725], [8.754, 4.282, 21.818], [7.017, 7.136, 23.827], [1.76, 4.281, 21.816], [8.947, 4.377, 19.645], [0.005, 4.328, 23.773], [3.508, 4.331, 23.773], [3.29, 3.166, 19.505], [4.087, 1.681, 17.91], [4.098, 7.87, 15.997], [8.062, 8.152, 18.654], [0.782, 7.663, 16.903], [9.301, 7.952, 15.972], [8.233, 5.143, 17.831], [6.901, 5.612, 12.028], [5.842, 7.933, 12.33], [5.284, 5.25, 17.884], [3.498, 0.097, 16.194], [1.333, 5.784, 12.351], [5.02, 3.051, 14.256], [7.607, 3.75, 11.768], [0.141, 5.567, 15.578], [7.182, 2.869, 13.577], [5.308, 9.748, 17.657], [8.883, 1.812, 14.398], [7.707, 9.27, 16.629], [8.528, 6.153, 15.23], [9.886, 9.211, 14.004]]}, "structure_after_r2SCAN": {"cell_angstrom": [10.5, 10.5, 29.0], "elements": "O Si O O Si O O O Si O O O Si Si O O Si O O Si Si Si O O O O O O O Si Si O O Si O Si Si O Si O O O O O O O Si O O Si O Si O Si O Si O O O Si O O O Si O O Si Si O O O O O O Hf O O Hf O Hf O Hf O O Hf O O O O O O Hf O O Hf Hf O O Hf O Hf O O O O O O Hf Hf Hf O Hf O Hf Hf O Hf O O O O Hf O O O Hf Hf O O Hf O O O Hf O O Hf O O O Hf O O O Y O O Y O O O O O O O Y Lu O O O Y Lu Lu Lu", "tags": "11101001111001111000000001101101110011010000100011111010011010010000101122212222121121212211212111112211211111222112112211221221122212111222122111111111111111111111", "positions_angstrom": [[3.448, 5.302, 15.089], [9.141, 0.63, 11.042], [5.97, 6.115, 9.109], [5.727, 4.44, 7.26], [4.489, 8.452, 11.511], [9.86, 3.636, 5.861], [4.069, 10.345, 7.599], [7.758, 7.752, 10.539], [1.852, 2.081, 12.983], [6.891, 3.68, 9.53], [8.244, 7.668, 13.344], [3.89, 1.062, 5.257], [5.192, 7.603, 6.045], [3.933, 1.016, 11.495], [0.843, 4.861, 9.977], [3.208, 5.795, 9.109], [1.599, 6.114, 9.244], [2.062, 2.992, 5.609], [9.553, 6.292, 6.019], [6.739, 4.906, 8.418], [4.602, 10.347, 6.054], [10.162, 10.208, 6.487], [0.714, 2.523, 7.797], [4.682, 3.587, 5.173], [3.867, 2.398, 7.515], [0.615, 8.478, 12.598], [0.596, 1.481, 13.821], [0.279, 1.008, 5.689], [8.703, 2.112, 8.46], [8.469, 8.625, 9.37], [3.622, 2.554, 5.896], [1.414, 7.409, 10.212], [6.598, 7.663, 16.357], [7.27, 7.301, 12.07], [6.201, 0.14, 6.222], [4.479, 6.776, 8.888], [1.576, 7.472, 11.868], [10.425, 1.501, 10.395], [4.22, 1.172, 8.541], [3.474, 1.254, 9.919], [7.399, 4.626, 5.285], [4.439, 8.884, 5.347], [8.222, 4.952, 7.732], [5.248, 6.187, 5.25], [5.883, 1.386, 8.806], [1.017, 6.368, 7.726], [5.783, 4.693, 5.668], [9.318, 7.638, 8.354], [7.77, 1.552, 10.715], [0.677, 4.582, 11.598], [2.481, 0.834, 12.194], [3.829, 9.614, 16.821], [9.134, 0.504, 12.592], [8.778, 4.847, 6.185], [4.624, 10.058, 11.528], [7.301, 9.563, 6.724], [8.658, 9.953, 5.946], [1.64, 3.348, 12.021], [3.153, 7.83, 12.185], [10.303, 7.266, 7.11], [4.758, 2.209, 12.156], [10.142, 0.188, 8.041], [4.367, 7.405, 7.415], [7.278, 2.061, 9.231], [7.586, 9.566, 8.327], [0.325, 8.695, 6.456], [10.347, 1.604, 8.808], [0.586, 2.57, 6.181], [9.685, 4.14, 12.038], [6.732, 8.081, 6.322], [9.226, 9.734, 10.267], [4.492, 7.979, 9.957], [8.657, 10.084, 21.676], [5.158, 7.361, 21.876], [1.659, 8.835, 23.261], [0.148, 9.064, 18.892], [3.4, 2.439, 23.685], [-0.096, 0.998, 22.155], [5.151, 4.831, 21.679], [-0.095, 6.247, 22.162], [5.672, 3.304, 18.697], [5.16, 8.834, 23.266], [3.33, 6.159, 20.076], [5.338, 8.103, 19.366], [6.906, 0.997, 22.162], [2.792, 2.512, 14.246], [6.904, 2.436, 23.69], [5.426, 2.722, 16.153], [-0.092, 10.13, 23.628], [1.656, 7.36, 21.873], [8.376, 10.772, 15.0], [9.754, 2.374, 17.698], [1.654, 2.111, 21.869], [1.113, 1.17, 17.785], [8.652, 3.583, 23.266], [1.545, 10.438, 19.304], [3.519, 0.635, 19.834], [6.41, 5.194, 15.364], [6.801, 3.848, 17.062], [8.303, 2.908, 16.287], [1.652, 3.582, 23.262], [6.911, 10.13, 23.638], [0.22, 2.937, 15.916], [8.193, 3.205, 18.787], [3.407, 7.691, 23.685], [6.944, 10.939, 20.015], [1.815, 5.924, 17.561], [4.819, 4.837, 19.62], [1.611, 1.33, 15.705], [6.738, 7.142, 18.35], [-0.096, 2.436, 23.686], [3.406, 6.247, 22.16], [8.657, 7.361, 21.874], [1.643, 4.734, 15.937], [1.672, 5.089, 19.415], [8.655, 2.114, 21.873], [4.875, 6.45, 15.881], [0.119, 3.874, 18.801], [3.41, 10.133, 23.637], [-0.091, 7.688, 23.69], [2.546, 3.157, 16.745], [8.873, 10.103, 19.539], [5.163, 10.081, 21.68], [5.156, 2.11, 21.876], [6.908, 5.833, 19.992], [8.659, 8.834, 23.263], [6.905, 6.246, 22.164], [-0.069, 6.088, 20.051], [0.909, 9.884, 15.558], [3.405, 0.997, 22.159], [6.895, 4.879, 23.64], [1.662, 10.082, 21.676], [10.38, 0.923, 20.065], [5.152, 3.585, 23.265], [2.679, 9.277, 17.954], [8.746, 0.586, 17.833], [5.257, 9.989, 19.605], [8.646, 4.833, 21.682], [6.909, 7.687, 23.691], [1.652, 4.832, 21.679], [8.84, 4.898, 19.491], [-0.103, 4.879, 23.636], [3.401, 4.882, 23.637], [3.182, 3.696, 19.378], [4.005, 2.165, 17.824], [3.965, 8.278, 15.941], [7.958, 8.638, 18.57], [0.717, 8.101, 16.882], [9.225, 8.341, 15.946], [8.123, 5.658, 17.672], [7.007, 5.722, 12.035], [5.794, 7.963, 12.332], [5.151, 5.766, 17.743], [3.431, 0.525, 16.137], [1.263, 5.914, 12.334], [4.998, 3.31, 14.126], [7.652, 3.856, 11.696], [0.043, 5.956, 15.531], [7.135, 3.081, 13.503], [5.256, 10.168, 17.535], [8.936, 2.167, 14.295], [7.614, 9.717, 16.538], [8.45, 6.502, 15.275], [9.854, 9.438, 13.968]]}, "run_times": ["melt and quench of 2 cells with the learned potential PET-MAD, 64 runs (164 atoms): 2,047 to 5,212 s each on 4 vCPUs (AMD EPYC, Intel Xeon).", "r²SCAN relaxation, 128 runs (164 atoms): 135 to 1,045 s each on 16 vCPUs (AMD EPYC, Intel Xeon).", "HSE06 single point, 4 runs (164 atoms): 810 to 1,024 s each on 16 vCPUs (Intel Xeon)."]}